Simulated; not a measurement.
{"formula": "CaCd2P2", "space_group": "P-3m1", "property": "phonon spectrum", "method": {"name": "harmonic phonons by finite displacements in r²SCAN", "program": "The DFT code for the forces and phonopy 4.13 for the interpolation, with our own scripts for the force constants and sums", "known_error": "In our tests of r²SCAN on insulators without moments, the highest optical frequency at Γ, without any longitudinal shift, was typically 1.3% from the measured one (91 crystals) and the entropy at 298 K 1.2% (62), with nine in ten within about 6 and 4%, but one soft polar mode was 30% too low."}, "notes": ["The force constants are from frozen waves at 8 distinct wavevectors, on a superlattice that is at least 14 Å across.", "The LO–TO splitting is from Born charges and ε∞ found by perturbation theory with r²SCAN.", "The optical frequencies at Γ are without the shift of the longitudinal modes.", "The sums over the modes are given whether or not the crystal survives to each temperature, and leave out anharmonicity and thermal expansion.", "An instability between the calculated wavevectors could be missed, as could a weak one to a uniform strain.", "The Debye temperature is that of a Debye spectrum with the same mean frequency, and can lie far from the usual one, which rests on the sound waves.", "The dispersion's lines are in the reciprocal axes of the conventional cell, and run from Γ up to the wave that doubles the primitive cell. A point with * is interpolated, which is least sure for the lowest branches, and can make a real mode imaginary. At ζ = 0 the longitudinal modes have their shift for that direction.", "The remaining notes are on the crystal's structure and ground state.", "The gap in r²SCAN is typically 20 to 30% too narrow, by our tests."], "structure": {"cell": {"a": 4.288, "c": 7.043}, "sites": [["Ca", "1a", 0, 0, 0], ["Cd", "2d", "1/3", "2/3", 0.3617], ["P", "2d", "1/3", "2/3", 0.7592]], "relaxed_in": "r²SCAN", "starting_structure": "a measured one from the Crystallography Open Database"}, "values": {"has_imaginary_modes": false, "highest_frequency_cm-1": 309, "optical_frequencies_at_gamma_cm-1": [77, 77, 101, 135, 135, 166, 200, 234, 234, 247, 247, 256], "highest_longitudinal_frequency_at_gamma_cm-1": 309, "frequencies_at_zone_boundary_cm-1": {"A": [54, 54, 55, 55, 77, 98, 137, 137, 172, 235, 235, 248, 248, 255, 284], "L": [57, 59, 84, 90, 93, 111, 137, 148, 189, 216, 221, 256, 266, 296, 297], "M": [59, 66, 79, 88, 94, 117, 138, 148, 189, 214, 235, 252, 268, 292, 301]}, "dispersion_cm-1": {"(ζ, 0, 0)": {"ζ = 0": [0, 0, 0, 77, 77, 101, 135, 136, 166, 200, 234, 247, 247, 256, 309], "ζ = 1/8*": [29, 30, 55, 80, 83, 98, 134, 140, 171, 192, 238, 251, 255, 258, 309], "ζ = 1/4": [49, 54, 84, 85, 88, 94, 135, 153, 175, 187, 245, 250, 259, 278, 307], "ζ = 3/8*": [57, 64, 83, 88, 92, 107, 137, 156, 180, 204, 242, 251, 265, 290, 304], "ζ = 1/2": [59, 66, 79, 88, 94, 117, 138, 148, 189, 214, 235, 252, 268, 292, 301]}, "(ζ, ζ, 0)": {"ζ = 0": [0, 0, 0, 77, 77, 101, 135, 136, 166, 200, 234, 247, 247, 256, 309], "ζ = 1/6*": [57, 61, 85, 86, 91, 97, 137, 157, 170, 191, 247, 254, 264, 281, 304], "ζ = 1/4": [65, 70, 78, 97, 99, 103, 144, 158, 172, 208, 235, 269, 276, 287, 303], "ζ = 1/3*": [70, 72, 72, 102, 102, 104, 147, 165, 165, 221, 221, 281, 282, 282, 305], "ζ = 1/2": [59, 66, 79, 88, 94, 117, 138, 148, 189, 214, 235, 252, 268, 292, 301]}, "(0, 0, ζ)": {"ζ = 0": [0, 0, 0, 77, 77, 101, 135, 135, 191, 234, 234, 247, 247, 256, 278], "ζ = 1/8*": [15, 15, 26, 75, 75, 101, 135, 135, 189, 234, 234, 247, 247, 256, 279], "ζ = 1/4*": [30, 30, 50, 71, 71, 101, 136, 136, 183, 234, 234, 247, 247, 255, 281], "ζ = 3/8*": [43, 43, 64, 64, 69, 100, 137, 137, 176, 235, 235, 248, 248, 255, 283], "ζ = 1/2": [54, 54, 55, 55, 77, 98, 137, 137, 172, 235, 235, 248, 248, 255, 284]}}, "density_of_states": {"bin_width_cm-1": 20, "percent_of_modes": [0, 1, 6, 12, 17, 5, 5, 8, 5, 3, 6, 5, 8, 8, 9, 4]}, "mean_frequency_cm-1": 166, "mean_frequency_by_element_cm-1": {"Ca": 155, "Cd": 97, "P": 242}, "debye_temperature_of_the_mean_frequency_K": 319, "widest_gap_cm-1": 17, "branch_groups": [{"branches": 6, "range_cm-1": [0, 117], "kinetic_energy_percent": {"Cd": 87}}, {"branches": 9, "range_cm-1": [134, 309], "kinetic_energy_percent": {"P": 61, "Ca": 31}}], "zero_point_energy_meV_per_atom": 31.0, "vibrational_free_energy_meV_per_atom": {"50 K": 30, "100 K": 26, "200 K": 5, "298 K": -26, "600 K": -164, "1000 K": -407}, "vibrational_entropy_J_per_K_mol_atoms": {"50 K": 4.4, "100 K": 12.6, "200 K": 25.9, "298 K": 34.9, "600 K": 51.7, "1000 K": 64.4}, "isochoric_heat_capacity_J_per_K_mol_atoms": {"50 K": 8.1, "100 K": 15.8, "200 K": 21.7, "298 K": 23.4, "600 K": 24.5, "1000 K": 24.8}, "isochoric_specific_heat_at_298_K_J_per_g_K": 0.358, "mean_on_site_force_constant_N_per_m": {"Ca": 60, "Cd": 79, "P": 113}, "rms_displacement_along_one_axis_at_298_K_Å": {"Ca": 0.102, "Cd": 0.106, "P": 0.09}, "rms_displacement_along_one_axis_at_0_K_Å": {"Ca": 0.054, "Cd": 0.043, "P": 0.051}, "rms_displacement_by_axis_at_298_K_Å": {"Ca": {"c": 0.102, "perpendicular to c": 0.103}, "Cd": {"c": 0.114, "perpendicular to c": 0.101}, "P": {"c": 0.097, "perpendicular to c": 0.087}}}, "ground_state": {"method": "r²SCAN", "program": "dft", "energy_above_hull_meV_per_atom": 0, "magnetic_order": "none"}, "notes_on_the_results": {"notes": ["The zone's boundary is listed only where a wave doubles the cell. The softest mode there has 65% of its kinetic energy on Cd, 18% on P and 17% on Ca, and moves the atoms mostly perpendicular to c. Ca moves furthest."]}, "run_times": {"this_property": ["r²SCAN single point, 7 runs (5 atoms, 288 k-points): 10 to 25 s each on 4 vCPUs (AMD EPYC), summing to 2.4 min.", "r²SCAN single point, 34 runs: from 8 s (10 atoms, 144 k-points) to 32 s (20 atoms, 72 k-points) on 16 vCPUs (AMD EPYC), summing to 11 min.", "r²SCAN DFPT permittivity and Born charges with their ground state (5 atoms, 243 k-points, further k-points of its own for the field's response): 20 s on 16 vCPUs (AMD EPYC).", "phonopy, phonon spectrum and thermal properties from given force constants (5 atoms): 2 s on 4 vCPUs (Intel Xeon).", "phonopy, phonon density of states from given force constants (5 atoms): 1 s on 4 vCPUs (Intel Xeon).", "phonopy, phonon dispersion from given force constants (5 atoms): 1 s on 4 vCPUs (Intel Xeon).", "Together these used 3.3 vCPU-hours."]}}